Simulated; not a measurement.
{"formula": "GeO2", "space_group": "Pbcn", "property": "point defect", "of": {"defect": "Al on Ge's site"}, "method": {"name": "r²SCAN supercell at one k-point, searched from several starting structures in PBEsol, relaxed in VASP, given its energies by single points in our DFT code, corrected for its size, and set against HSE06's band edges", "program": "VASP 6.6.1 for the supercells' structures, with our DFT code for their energies, our DFT code for the band edges and the permittivity, and pydefect 0.10.1 for the correction", "known_error": "Twenty-four acceptors' levels were 0.26 eV from measured ones on average, and mostly too deep, and localised holes were up to 0.8 eV too deep; formation energies were 0.5 eV off for Schottky and Frenkel pairs, nearly all in halides, and a like calculation of neutral oxygen vacancies was 0.8 eV off. All those tests but the oxygen vacancies' had VASP's energies for the supercells, and not our DFT code's. The cells weren't relaxed again in our DFT code, which would usually change the energies only slightly. A capture's relaxation and emission peak are more sensitive to that."}, "notes": ["Charges from +1 to −1 were calculated, in a supercell of 96 atoms whose images lie 10.1 Å apart. There, at one mean-value k-point, away from Γ, VASP relaxed eight defect structures with PBEsol, and then, with r²SCAN, the best at each charge that the defect held. A relaxation stops, often at its first step in the second functional, once it is predicted to gain under 4 meV more in the first or 8 meV in the second, and that gain is counted. One that runs out of steps may have up to 50 meV left. The size correction (after Kumagai and Oba) uses a static permittivity of 12.0 to 13.7 by axis.", "The remaining notes are on the crystal's structure and ground state.", "The gap in r²SCAN is typically 20 to 30% too narrow, by our tests."], "caution": "Some of these results are doubtful; see the notes after them.", "values": {"host_band_gap_eV": 3.98, "stable_charges": [0, -1], "further_charges_may_be_stable": true, "transition_levels": [{"charges": "0/-1", "above_valence_band_eV": 1.23, "below_conduction_band_eV": 2.75, "kind": "hole localised at the defect"}], "formation_energy_with_fermi_level_at_valence_band_top_eV": {"+1": null, "0": 1.57, "-1": 2.81}, "formation_energy_with_fermi_level_in_mid_gap_eV": 0.82, "growth_for_these_energies": {"favours_the_defect": "most", "chemical_potentials_from_elements_at_0_K_eV": {"Al": -6.72, "Ge": -3.15}, "in_equilibrium_with": ["O₂ gas at 1000 K and 1 bar", "solid Al₂GeO₅ (structure by analogy)"]}, "unpaired_electrons": {"0": 1, "-1": 0}, "capture_of_a_carrier": {"charge_before": 0, "captures": "electron", "zero_phonon_line_eV": 2.75, "relaxation_energy_eV": 1.19, "mean_phonon_energy_meV": 67, "huang_rhys_factor": 17.8, "classical_barrier_to_nonradiative_capture_eV": 0.51, "emission_peak_if_radiative_eV": 1.55, "emission_width_at_300_K_eV": 0.72}}, "structure": {"cell": {"a": 4.31, "b": 5.326, "c": 4.771}, "sites": [["Ge", "4c", 0, 0.1578, 0.25], ["O", "8d", 0.2319, 0.1133, 0.5794]], "relaxed_in": "r²SCAN", "starting_structure": "a calculated one from the Materials Project"}, "ground_state": {"method": "r²SCAN", "program": "our DFT code", "energy_above_hull_meV_per_atom": 36, "magnetic_order": "none"}, "notes_on_the_results": {"notes": ["Aligned by the mean electrostatic potential, HSE06's valence-band top lies 0.88 eV below r²SCAN's, and its conduction-band bottom 0.31 eV above r²SCAN's, whose gap is 2.79 eV with the supercell's settings. Unless it is said below, a deep level stays put while those edges move, so its depth changes by that edge's shift.", "The formation energies and levels are from single points in our DFT code with r²SCAN, at the same k-point, on the structures that VASP relaxed: the perfect cell's and the defect's at charges of +1, 0 and −1, and also as the trapped hole distorts it. The elements' energies are our DFT code's too, as the chemical potentials are. The structures, the spins, the orbitals that decide which states count and the relaxation that follows a capture are VASP's. So are r²SCAN's own gap and band edges above, and the energy by which the perfect crystal traps a carrier, which therefore compares only roughly with the energies here.", "At the level (0/−1) the hole is localised on a pair of O that were 2.57 Å apart. Its energy is taken from the orbital that it empties, in the distorted cell with that orbital filled, since r²SCAN would spread it out, and moves with the valence-band top from r²SCAN to HSE06. It isn't known whether the defect can turn positive, since no starting structure put a second hole into the first one's distortion.", "At a charge of −1, it has 6 O at 1.86 to 1.93 Å, where Ge had 6 O at 1.87 to 1.94 Å. At a charge of 0 the defect has the localised hole. It is shared by two O, which close from 2.57 to 2.32 Å and hold 48% and 40% of its orbital.", "At a charge of +1 it or the atoms near it can rearrange, but the best such structure that was found didn't come out stable: it has 6 O at 1.77 to 1.98 Å, where Ge had 6 O at 1.87 to 1.94 Å, and lies 0.3 Å off the site, and one O atom has moved 0.8 Å off its site.", "At a charge of 0 the defect can capture an electron from the conduction-band bottom, which frees 2.75 eV. The atoms then move, by 1.8 amu^½ Å in mass-weighted distance, and give 1.19 eV to phonons, so the emission peaks at 1.55 eV. Of that relaxation, 0.34 eV is the correction for the cell's size, mostly for the ions' polarisation beyond it. The motion and its forces are only those within the cell. By the forces that set off that motion, the phonons' mean energy is 67 meV, and so the Huang–Rhys factor is 18. That makes the band 0.67 eV wide at half its height in the cold, and 0.72 eV at 300 K. The two states' parabolas cross 0.51 eV up, which is the classical barrier to capture without light. Any error in HSE06's gap passes into these energies. Stiff modes rule the phonons' mean energy, so the Huang–Rhys factor is a lower bound. In our tests in GaN, this method's emission peaks were 0.15 to 0.9 eV too low.", "By this method a hole also traps itself in the perfect crystal, by 0.62 eV, so no more than the rest of its depth binds it to the defect.", "O₂ is taken as no richer than at 1000 K and 1 bar, and all else is at 0 K. With the Fermi level less than 1.17 eV below the conduction-band bottom its energy is below zero, so it would form until it had pushed the Fermi level back.", "Only the nearest neighbours are listed, so longer bonds may be left out. HSE06 often makes so wide a gap too narrow, by a few tenths of an eV or, in the widest, by over 2 eV, so levels may lie further from one edge or both than is given, and one just inside the true gap may be missed. The edges' error also passes into the formation energies of charged states, and of those with a shallow or localised carrier.", "With two or more holes, this defect may have a lower structure than the search found, since two O atoms can then bond, and not every pair was tried. So the values that this is likeliest to change aren't given, and the others are for the structures that were found.", "The remaining notes are on the crystal's structure and ground state.", "The crystal lies 36 meV per atom above another structure of this formula, one from the Materials Project in space group P4_2/mnm."]}, "run_times": {"this_property": ["Our DFT code, r²SCAN single point, 6 runs: from 5 s (12 atoms, 96 k-points) to 1.8 min (96 atoms, 1 k-point, spin-polarised) on 4 vCPUs, summing to 6.4 min.", "Our DFT code, HSE06 single point (12 atoms, 108 k-points): 21 s on 16 vCPUs (AMD EPYC).", "Our DFT code, r²SCAN single point with band energies, 2 runs (12 atoms, 216 k-points): 8 s (bands at 4 k-points) and 21 s (bands at 18 k-points) on 4 vCPUs.", "Our DFT code, r²SCAN DFPT Γ-point phonons, permittivity and Born charges with their ground state (12 atoms, 150 k-points, further k-points of its own for the field's response): 25 s on 16 vCPUs (AMD EPYC).", "pydefect, finite-size charge corrections, 15 runs: 2 to 4 s each on 4 vCPUs, summing to 41 s.", "Its runs, timed or not, include those on the perfect crystal, and any on an element, but not those behind its hull of competing phases."]}}